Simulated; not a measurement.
{"material": "amorphous As₃₅Se₆₅", "family": "selector and phase-change alloys", "design": {"base": "Se", "second": "As", "second_percent": 35, "third": null, "third_percent": 0, "fourth": null, "fourth_percent": 0}, "nominal_atomic_percent": {"As": 35.0, "Se": 65.0}, "method": "One cell of this glass, which learned potentials quenched from the melt and DFT then relaxed. One cell's values scatter about the glass's. The melts were cooled under a load, which was chosen to bring six trial glasses near their measured densities. So fast a quench leaves more disorder than a real glass has, and the composition may really crystallise or unmix. VASP then calculated the cells in r²SCAN+rVV10 at one k-point, without spin. A cell counts as relaxed if no force is over 0.15 eV/Å. A learned potential proposes how the ions follow a strain or a field, and directions in which it slides are pinned. That can leave one cell's modulus a fifth too high. The moduli are Voigt's averages, an upper bound. Neighbours are counted within 0.4 Å of the sum of their covalent radii but not across four-membered rings, and their means are over the atoms. The mean bond length averages each kind of bond's median. The formation energy is from the elements' crystals and molecules, whose runs had their own cutoff and k-meshes, with no correction. The electrons' responses are plain r²SCAN's. The spectrum is of independent electrons on a finer mesh, with the empty bands raised by HSE06's shift. Tauc's line is fitted where α is 100,000 to 400,000 per cm. The index is at 1550 nm, from that spectrum alone. The index leaves out the defects' absorption, below the Tauc gap or under 0.25 eV in r²SCAN. A nearly gapless cell's index can be a fifth from the others'.", "check_against_measurements": {"summary": "Against measurements on chalcogenide films and glasses, this method's mean error, and its root-mean-square error in a change, were: density 3% low and 4% (32 cases, and 1 with no value); Young's modulus 14% low and 20% (32 cases); index 7% high and 11% (18 cases); dielectric constant κ 4% high and 24% (8 cases, and 2 with no value); Tauc gap 22% low and 29% (27 cases). Over amorphous materials of all sorts, they were 1% high and 2% for 50 bond lengths, and 1% high and 13% for 53 coordination numbers. Between like materials the Tauc gap did no better than predicting no change. There were too few cases to judge dielectric constant κ. No formation energy or thermal conductivity was compared.", "properties": {"density": {"bar": "met", "least_change_taken_as_resolved": "10%"}, "Young's modulus": {"bar": "missed, with an error in a change of 20%, against a bar of 13% and 44% for predicting no change", "least_change_taken_as_resolved": "22%"}, "refractive index": {"bar": "missed, with an error in a change of 11%, against a bar of 3.5% and 22% for predicting no change", "least_change_taken_as_resolved": "13%"}, "mean bond length": {"bar": "missed, with an error in a change of 2.7% among films, against a bar of 2% and 22% for predicting no change", "least_change_taken_as_resolved": "4%"}, "mean coordination number": {"bar": "missed, with an error in a change of 13% (15% among films), against a bar of 10% and 69% for predicting no change", "least_change_taken_as_resolved": "17%"}}, "failed": {"Tauc gap, between like materials": "an error in a change of 29%, against a bar of 9% and 24% for predicting no change"}}, "atoms_in_the_cell": {"As": 34, "Se": 64}, "density_g_per_cm3": 4.34, "youngs_modulus_gpa": 14.15, "mean_coordination": 2.347, "mean_bond_length_angstrom": 2.416, "formation_energy_ev_per_atom": -0.033, "static_dielectric_constant": 9.385, "refractive_index": 2.746, "tauc_gap_ev": 1.672, "bulk_modulus_gpa": 11.071, "shear_modulus_gpa": 5.497, "electronic_dielectric_constant": 7.186, "hse06_gap_between_levels_at_gamma_ev": 1.999, "failures": [], "structure_from_the_learned_potential": {"cubic_cell_side_angstrom": 14.243, "positions_angstrom": {"As": [[8.896, 10.633, 8.191], [0.339, 1.096, 6.583], [6.055, 3.713, 5.022], [11.316, 3.365, 11.773], [4.226, 13.082, 14.072], [7.776, 13.269, 14.096], [8.865, 7.667, 13.732], [11.844, 3.611, 5.046], [13.679, 1.881, 14.149], [9.409, 11.391, 2.179], [12.097, 11.264, 9.651], [0.445, 13.108, 9.486], [4.908, 5.628, 2.029], [2.286, 13.042, 4.47], [1.666, 10.841, 11.542], [13.768, 8.445, 11.568], [10.246, 1.026, 2.763], [5.159, 4.242, 8.453], [4.412, 12.507, 8.891], [0.143, 7.156, 0.741], [8.753, 3.411, 9.171], [13.852, 0.108, 2.845], [2.278, 6.123, 8.368], [3.088, 9.659, 3.139], [10.316, 6.197, 7.209], [7.86, 14.05, 9.356], [6.491, 12.885, 6.157], [11.341, 14.168, 8.064], [6.695, 5.284, 11.729], [11.814, 7.011, 12.073], [6.63, 14.076, 2.706], [4.334, 7.079, 5.17], [2.012, 3.732, 1.173], [11.404, 12.944, 13.882]], "Se": [[1.377, 10.343, 13.931], [8.882, 4.206, 6.914], [5.344, 0.283, 4.722], [0.419, 3.51, 6.796], [14.097, 4.908, 1.483], [13.097, 5.008, 11.794], [2.174, 12.638, 7.888], [3.728, 11.952, 2.833], [12.852, 10.541, 12.236], [3.505, 8.217, 12.097], [13.594, 8.367, 9.126], [7.531, 8.671, 7.968], [7.358, 11.697, 9.762], [7.008, 0.541, 12.327], [2.98, 6.297, 3.309], [0.081, 13.862, 0.439], [10.84, 13.205, 10.323], [1.854, 9.692, 5.22], [8.999, 7.97, 6.27], [2.077, 5.049, 10.524], [9.351, 11.767, 13.12], [6.802, 7.539, 12.517], [4.626, 6.566, 8.702], [12.451, 0.866, 5.554], [3.306, 8.987, 0.068], [0.255, 8.007, 4.676], [11.335, 6.176, 5.081], [9.585, 12.162, 4.454], [8.681, 5.514, 10.397], [5.001, 0.724, 1.138], [12.806, 1.446, 11.953], [4.759, 14.15, 11.95], [4.041, 10.346, 11.239], [14.187, 4.05, 4.565], [10.385, 9.537, 9.725], [11.721, 11.839, 1.759], [9.512, 9.016, 2.677], [11.067, 3.314, 2.759], [4.749, 11.344, 6.785], [1.786, 0.957, 3.473], [12.128, 12.102, 7.207], [1.707, 13.275, 11.573], [7.976, 1.861, 2.731], [5.222, 9.022, 4.023], [5.552, 0.425, 8.512], [4.921, 3.369, 2.91], [7.414, 4.184, 13.751], [4.052, 3.705, 6.382], [14.202, 1.17, 9.014], [3.59, 5.14, 0.055], [3.432, 3.243, 9.878], [10.493, 0.873, 0.328], [8.975, 0.033, 7.218], [1.7, 8.419, 8.819], [12.043, 7.455, 0.204], [1.613, 2.608, 13.359], [6.493, 6.078, 4.858], [9.39, 5.348, 14.211], [7.483, 11.143, 4.812], [7.653, 8.34, 1.445], [6.092, 11.587, 14.099], [0.135, 12.195, 3.739], [13.555, 8.569, 2.64], [11.136, 3.067, 9.368]]}}, "structure_relaxed_by_dft": {"cubic_cell_side_angstrom": 14.274, "positions_angstrom": {"As": [[8.65, 10.724, 8.399], [0.729, 1.771, 7.052], [6.088, 3.559, 4.923], [11.254, 3.401, 12.082], [4.607, 13.166, 13.605], [8.126, 13.078, 14.269], [8.906, 7.811, 13.977], [11.374, 3.59, 4.974], [13.789, 1.84, 14.178], [9.589, 11.296, 2.349], [11.913, 11.029, 9.677], [0.431, 13.283, 9.468], [4.974, 5.583, 2.065], [2.579, 12.889, 4.3], [1.85, 10.956, 11.301], [13.865, 8.326, 11.422], [10.299, 0.804, 2.761], [5.097, 4.062, 8.44], [4.082, 12.658, 8.66], [0.175, 7.235, 0.89], [8.475, 3.64, 9.656], [14.154, 0.094, 2.809], [2.354, 6.073, 8.121], [3.187, 9.522, 3.112], [9.975, 6.156, 7.114], [7.439, 14.219, 9.359], [6.441, 12.808, 6.117], [11.174, 0.236, 8.368], [6.57, 5.448, 12.135], [11.86, 7.054, 12.155], [6.639, 13.878, 2.62], [4.459, 6.967, 5.192], [2.014, 3.705, 1.066], [11.668, 12.78, 14.039]], "Se": [[1.619, 10.548, 13.716], [8.402, 4.301, 7.344], [5.362, 0.178, 4.605], [14.029, 4.01, 7.223], [14.217, 4.974, 1.623], [13.078, 4.996, 12.04], [1.94, 12.995, 7.59], [3.824, 11.776, 2.503], [12.891, 10.54, 11.845], [3.543, 8.178, 11.863], [13.594, 8.007, 9.055], [7.292, 8.762, 8.079], [7.153, 11.863, 9.927], [7.741, 0.684, 12.749], [3.039, 6.207, 3.371], [0.318, 13.908, 0.422], [10.929, 13.144, 10.365], [1.946, 9.766, 5.187], [8.683, 8.092, 6.337], [1.838, 4.952, 10.203], [9.697, 11.59, 13.225], [6.729, 7.707, 12.925], [4.7, 6.394, 8.773], [13.099, 0.815, 5.741], [3.428, 9.058, 14.031], [0.408, 7.964, 4.778], [10.294, 5.755, 4.757], [9.581, 12.231, 4.569], [8.477, 5.791, 10.72], [5.038, 0.529, 1.056], [12.698, 1.438, 12.061], [5.63, 0.221, 11.824], [4.144, 10.244, 10.883], [13.726, 4.24, 4.897], [10.053, 9.554, 9.994], [11.912, 11.767, 1.943], [9.719, 8.947, 2.926], [11.197, 3.072, 2.628], [4.7, 11.277, 6.754], [2.09, 0.83, 3.482], [12.515, 13.123, 6.875], [2.019, 13.372, 11.313], [8.045, 1.624, 2.617], [5.321, 8.96, 4.075], [5.319, 0.45, 8.13], [4.986, 3.264, 2.793], [7.456, 4.37, 14.109], [4.073, 3.693, 6.276], [14.177, 1.372, 9.266], [3.615, 5.152, 0.069], [3.072, 3.093, 9.508], [10.617, 0.665, 0.344], [8.886, 14.27, 7.387], [1.597, 8.35, 8.557], [12.144, 7.708, 0.197], [1.536, 2.73, 13.199], [6.565, 5.918, 4.649], [9.494, 5.479, 0.062], [7.485, 11.088, 4.773], [7.789, 8.35, 1.745], [6.318, 11.547, 13.825], [0.329, 12.168, 3.668], [13.528, 8.48, 2.845], [10.85, 3.214, 9.696]]}}, "run_times": ["melt and quench on a learned NEP in LAMMPS, and an anneal on PET-MAD-S 1.6, 6 runs (97 to 102 atoms): 726 to 1,406 s each on 4 vCPUs (AMD EPYC, Intel Xeon).", "r²SCAN+rVV10 relaxation in VASP, 6 runs (97 to 102 atoms): 519 to 3,301 s each on 16 vCPUs (AMD EPYC, Intel Xeon).", "r²SCAN response to a field in VASP, with no result, 2 runs: 69 to 143 s each on 16 vCPUs (AMD EPYC).", "r²SCAN+rVV10 elastic constants in VASP, 6 runs (97 to 102 atoms): 604 to 1,241 s each on 16 vCPUs (AMD EPYC, Intel Xeon).", "HSE06 levels in VASP, 4 runs (97 to 102 atoms): 183 to 275 s each on 16 vCPUs (AMD EPYC, Intel Xeon).", "r²SCAN optical spectrum in VASP, 4 runs (97 to 102 atoms): 538 to 1,043 s each on 16 vCPUs (AMD EPYC, Intel Xeon).", "r²SCAN response to a field in VASP, 2 runs (98 atoms): 1,313 to 2,313 s each on 16 vCPUs (AMD EPYC, Intel Xeon).", "r²SCAN+rVV10 force constants in VASP, 2 runs (98 atoms): 422 to 572 s each on 16 vCPUs (AMD EPYC, Intel Xeon)."]}